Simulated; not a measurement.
{"formula": "K3PuV2O8", "space_group": "P-3m1", "property": "magnetic ground state among collinear orders", "method": {"name": "r²SCAN", "program": "dft", "known_error": "On compounds of Ce, Yb and the actinides in our tests, it told rightly whether a magnet has a net moment or is an antiferromagnet in 29 of 41, and gave moments to 30 of 43 that have no magnetic order."}, "notes": ["The moments are spins alone, and a site's is that within a sphere whose radius is about 0.4 of its atom's shortest bond.", "The values with spin–orbit coupling rest on a further run, with no atom moved and the spins started along c. All the others leave it out. A small change in an actinide's spin doesn't show that the coupling matters little.", "A partly filled 5f shell has several states in r²SCAN, and a calculation can end in one that is up to 0.1 eV per atom above the lowest, with another gap and another ranking of the magnetic orders.", "The moments on plutonium are the spins alone, without the orbital moment, which opposes the spin and is usually as large or larger. The real moments on plutonium, and their order, may be quite different, or they may vanish. With five 5f electrons plutonium's real moment is about 1 μB at most, and with six it is zero, so a larger spin here doesn't mean a larger real moment.", "r²SCAN puts the filled 5f levels of plutonium too high and the empty ones too low, so the real gap may be much wider than r²SCAN's, as it was by 1.5 to 2 eV in our tests of three dioxides.", "The ground state's two gaps alone don't show whether spin–orbit coupling has inverted the bands.", "With spin–orbit coupling a gap in r²SCAN is usually too narrow, unless the bands are inverted, so it needn't be nearer the real one than the gap without."], "caution": "Some of these results are doubtful; see the notes after them.", "values": {"magnetic_order": "ferromagnetic", "kind_of_order_is_decided_in_this_method": false, "net_moment_μB_per_formula_unit": 5.0, "magnetisation_T": 0.25, "site_moments_μB": {"Pu": 4.25, "V": 0.07}, "with_spin_orbit": {"sizes_of_spin_moments_μB": {"Pu": 4.07}, "net_spin_moment_μB_per_formula_unit": 4.87}, "without_it_on_the_same_k_points": {"sizes_of_spin_moments_μB": {"Pu": 4.25}, "net_spin_moment_μB_per_formula_unit": 5.0}, "list_of_orders": [{"order": "parallel spins", "energy_meV_per_magnetic_atom": 0}, {"order": "spins opposed in none of the Pu–Pu pairs at 5.95 Å and all at 7.64 Å", "energy_meV_per_magnetic_atom": 0.0}, {"order": "spins opposed in 2/3 of the Pu–Pu pairs at 5.95 Å and all at 7.64 Å", "energy_meV_per_magnetic_atom": 3.6}, {"order": "spins opposed in 2/3 of the Pu–Pu pairs at 5.95 Å and none at 7.64 Å", "energy_meV_per_magnetic_atom": 3.6}]}, "structure": {"cell": {"a": 5.954, "c": 7.641}, "sites": [["K", "1a", 0, 0, 0], ["K", "2d", "1/3", "2/3", 0.316], ["Pu", "1b", 0, 0, 0.5], ["V", "2d", "1/3", "2/3", 0.7688], ["O", "2d", "1/3", "2/3", 0.9841], ["O", "6i", 0.1756, 0.8244, 0.6871]], "relaxed_in": "r²SCAN", "starting_structure": "a calculated one from the Alexandria database"}, "ground_state": {"method": "r²SCAN", "program": "dft", "energy_above_hull_meV_per_atom": 14}, "notes_on_the_results": {"notes": ["By their coarse meshes of k-points, the list's energies can be several meV off.", "The magnetic order is undecided, since the lowest states are too close to rank with confidence. One of them has opposed spins and no net moment, and the values are for another.", "This is the lowest state found from five collinear starts. The list's distances and energies, per Pu, are from rougher runs with fewer k-points, on the structure relaxed from parallel spins. With the full k-points, and relaxed only where that promised a gain, the best other state lies within 0.1 meV per Pu of it. The gap depends on the order: in r²SCAN and on the same k-points, another state, with opposed spins and no net moment, has a gap that is 0.05 eV wider. The list leaves out further states, from +3.8 up.", "A run with spin–orbit coupling can settle in several states, so it was started both afresh and from the saved density of a run without the coupling. The start from the density gives the values with the coupling, since it ended 143 meV per Pu atom below the fresh start, which had no gap, or one under 0.05 eV. These starts can't rule out a still lower state. Each run that read the density was on the DFT code, and its time includes a repeat of the run that saved it."]}}